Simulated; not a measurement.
{"film": "densified amorphous SiO₂", "guest": "V", "method": "Plane-wave PAW DFT in our DFT code, at Γ, in fixed periodic cells with one added atom of the guest. Many starts were proposed by a learned potential, and r²SCAN found every structure here, with a cutoff of 330 eV, coarse grids and a held total spin. Energies are single points at those structures, with a free spin and the program's search for lower electronic states, in r²SCAN, r²SCAN+rVV10 and PBEsol at 570 eV, and in HSE06 and DD-PBE0 at 510 eV. (The cutoffs are smooth, and the program's warnings quote their upper ends, 10% higher.) Another method may prefer another site, spin or path than r²SCAN's. DD-PBE0 is PBE0 with 1/ε∞ of exact exchange, here 0.43. A full shell with a wide gap was tested for a magnetic state only in r²SCAN. There is no spin–orbit coupling, and no thermal or zero-point term. A cell's highest filled and lowest empty Kohn–Sham levels are given where they lie at the guest, shifted for its images, which can put them outside the gap.", "cells": "The film is modelled by 5 periodic cells, with no surface, which were chosen from 12 for a low energy and a wide gap. Each was built from chosen groups, with no dangling bond, by Wooten, Winer and Weaire's bond switching on our own rough springs, at a chosen 2.7 g/cm³, so its chemistry is assumed, and a deposited film has more defects. The learned potential PET-MAD-S 1.6 then relaxed each, with or without a brief anneal, and kept whichever of 40 or more local disturbances lowered it, and r²SCAN+rVV10 relaxed it to zero stress. This record uses 2 of them.", "check_against_measurements": "We found no measured energy of solution or charge level to check these against. Ten ions' bonds in silica, two silicate glasses and As₂Se₃ were a mean of 3.7% from those in X-ray absorption, and mostly too long, which missed our mark of 3%. The measured ions have compensating charges nearby, which these lack, and six are in a glass of another composition.", "known_errors": "Cells scatter by a median 0.14 eV, and in 10 trials another seed's first search moved the stablest energy by a mean of 0.15 eV (each about 6% of a typical one), and at worst by 0.65 eV. In cells four times as large, 9 energies at charge +1 moved by a mean of 0.02 eV (about 1%), 16 at +2 by 0.10 eV (2%), and 10 at higher charges by 0.25 eV (5%), and at worst by 0.53 eV. About a tenth of charged sites have a potential that is centred away from the guest, and can be further off. VASP's r²SCAN, at the same structures, differed from 21 energies of solution by a mean of 0.04 eV (1.5%). A search twice as hard found a site over 0.1 eV lower for 16 of 81 charges, and ended that much higher for 3. Real films have rarer and deeper sites, and other defects, than a few small cells do, and their density may differ.", "film_alone": {"atoms_in_a_cell": {"Si": 40, "O": 80}, "density_g_per_cm3": 2.57, "r²SCAN_permittivity_at_Γ_as_a_median_of_three_cells": {"static": 4.32, "optical": 2.33}, "gap_at_Γ_eV": {"r²SCAN": 6.37, "r²SCAN+rVV10": 6.26, "PBEsol": 5.62, "HSE06": 7.54, "DD-PBE0": 10.23}}, "definitions": "An energy of solution is that of moving one atom from its own crystal (bcc V, relaxed in each semilocal method on a dense mesh), or from the vacuum, to the lowest site found in a cell. Any electrons go to or from the middle of that method's gap. A real contact sets another Fermi level, and each eV higher adds the charge × 1 eV, so a negative energy needn't mean that the metal dissolves. A charge is the whole cell's, and needn't be the guest's oxidation state. Its images are corrected by Kumagai and Oba's scheme. Charges from 0 to +3 were tried. A learned potential relaxed over 100 starts in a cell, in its voids and its bonds, and at each charge r²SCAN relaxed the lowest few and some others. The guest replaces no atom, so a slow reaction with the film could end lower. A charge has values only if r²SCAN leaves no loose electron, hole or spin in the film in at least half of the cells, though the film's own bonds may take up or give a pair of electrons. A level under 0 or over the gap lies in a band. Two of the film's atoms count as bonded up to 0.33 Å over their covalent radii's sum, unless both are Si, Ge, B or P and they share two or more N, O or C neighbours. A bond is listed as broken or made only if their distance also changes by over 0.5 Å, and a metal's contacts with metals, Si or Ge aren't listed.", "stablest_charge_at_mid-gap": {"r²SCAN": "+2", "r²SCAN+rVV10": "+2", "PBEsol": "+2", "HSE06": "+2", "DD-PBE0": "+2"}, "its_mean_energy_of_solution_eV": {"from_its_crystal": {"r²SCAN": 1.25, "r²SCAN+rVV10": 1.09, "PBEsol": 2.42}, "from_the_free_atom": {"r²SCAN": -3.4, "r²SCAN+rVV10": -3.82, "PBEsol": -3.55, "HSE06": -3.62, "DD-PBE0": -4.37}}, "references'_moments_μB": {"the_free_atom": 5.0}, "mean_charge_levels_over_the_valence_edge_eV": {"r²SCAN": {"+3/+2": 0.37, "+2/0": 3.54}, "r²SCAN+rVV10": {"+3/+2": 0.39, "+2/0": 3.53}, "PBEsol": {"+3/+2": 0.59, "+2/0": 3.08}, "HSE06": {"+3/+2": 1.07, "+2/0": 4.44}, "DD-PBE0": {"+3/+2": 2.37, "+2/0": 6.17}}, "methods_agree_on": {"the_stablest_charge": true, "the_sign_from_its_crystal": true, "the_sign_from_the_free_atom": true}, "by_charge": {"0": {"mean_from_its_crystal_eV": {"r²SCAN": 1.96, "r²SCAN+rVV10": 1.89, "PBEsol": 2.96}, "mean_from_the_free_atom_eV": {"r²SCAN": -2.69, "r²SCAN+rVV10": -3.02, "PBEsol": -3.01, "HSE06": -2.27, "DD-PBE0": -2.26}, "r²SCAN_lowest_sites": {"cell 1": {"from_its_crystal_eV": 1.86, "film's_bonds_changed": {"broken": {"Si–O": 1}}, "neighbours_Å": "O 1.91, O 2.21, O 2.22, Si 2.46, O 2.52", "guest's_Bader_charge_e": 1.33, "cell's_moment_μB": 3.0, "guest's_Hirshfeld_moment_μB": 2.64, "highest_filled_level": {"over_the_film's_valence_edge_eV": 3.84, "share_on_the_guest": 0.81}, "lowest_empty_level": {"over_the_film's_valence_edge_eV": 5.95, "share_on_the_guest": 0.72}, "atoms_within_3.6_Å_of_the_guest_xyz": "O -0.28 0.29 -1.87; O -2.13 0.53 0.28; O 1.03 1.78 0.83; Si 2.26 -0.94 0.13; O -1.02 -0.55 2.24; Si -2.51 -0.30 1.64; O -0.96 2.83 -0.44; Si 0.88 0.01 -2.92; Si 0.57 3.11 -0.04; Si -2.37 2.12 -0.12; O 2.87 -0.04 1.47; Si 2.46 1.49 1.67; O -1.15 -3.28 0.34; O 2.35 -2.51 0.63; O 1.43 -1.54 -2.85; O 1.18 -1.47 3.04"}, "cell 2": {"from_its_crystal_eV": 2.06, "film's_bonds_changed": {"broken": {"Si–O": 1}}, "neighbours_Å": "O 1.88, O 2.13, O 2.25, Si 2.49", "guest's_Bader_charge_e": 1.3, "cell's_moment_μB": 3.0, "guest's_Hirshfeld_moment_μB": 2.66, "highest_filled_level": {"over_the_film's_valence_edge_eV": 3.9, "share_on_the_guest": 0.82}, "lowest_empty_level": {"over_the_film's_valence_edge_eV": 5.82, "share_on_the_guest": 0.75}, "atoms_within_3.6_Å_of_the_guest_xyz": "O 1.31 -0.38 -1.29; O -1.66 0.10 -1.34; O -1.99 0.09 1.06; Si 0.50 2.32 0.76; Si -2.94 0.24 -0.28; O 1.68 -1.73 1.77; Si -1.65 0.05 2.68; O -0.42 -0.92 3.03; Si 2.61 0.15 -2.00; O -1.06 2.94 1.05; Si -1.45 0.01 -2.97; O 1.26 2.49 2.23"}}}, "+1": {"mean_from_its_crystal_eV": {"r²SCAN": 1.85, "r²SCAN+rVV10": 1.73, "PBEsol": 2.91}, "mean_from_the_free_atom_eV": {"r²SCAN": -2.8, "r²SCAN+rVV10": -3.18, "PBEsol": -3.06, "HSE06": -2.73, "DD-PBE0": -3.04}, "r²SCAN_lowest_sites": {"cell 1": {"from_its_crystal_eV": 1.84, "charge_correction_in_that_eV": 0.39, "film's_bonds_changed": "none", "neighbours_Å": "O 2.22, O 2.25, O 2.29, O 2.38, O 2.66", "guest's_Bader_charge_e": 0.99, "cell's_moment_μB": 4.0, "guest's_Hirshfeld_moment_μB": 3.45, "highest_filled_level": {"over_the_film's_valence_edge_eV": 3.77, "share_on_the_guest": 0.77}, "atoms_within_3.6_Å_of_the_guest_xyz": "O 2.07 0.80 0.00; O -0.93 1.53 1.36; O 0.94 -1.89 -0.89; O -1.92 -1.39 0.04; O 0.01 -2.19 1.51; Si -1.58 -1.85 1.58; Si 2.33 1.09 -1.66; O -0.50 -0.46 -3.06; Si 0.80 -3.03 0.34; Si -1.36 0.86 2.83; O 1.14 1.44 -2.70; O -1.94 -0.61 2.55; Si -1.19 3.12 0.91; Si 2.07 -1.83 -2.10; Si 3.35 0.28 0.96; O 2.80 -0.39 -2.12"}, "cell 2": {"from_its_crystal_eV": 1.87, "charge_correction_in_that_eV": 0.39, "film's_bonds_changed": "none", "neighbours_Å": "O 2.16, O 2.25, O 2.30, O 2.33", "guest's_Bader_charge_e": 0.97, "cell's_moment_μB": 4.0, "guest's_Hirshfeld_moment_μB": 3.49, "highest_filled_level": {"over_the_film's_valence_edge_eV": 3.35, "share_on_the_guest": 0.83}, "atoms_within_3.6_Å_of_the_guest_xyz": "O -0.50 -1.67 -1.28; O 1.81 -1.05 -0.84; O -2.30 0.01 0.10; O 1.33 1.42 1.28; Si 0.90 -1.50 -2.13; Si 0.94 0.58 2.68; O -0.63 0.30 2.92; O 1.88 -0.73 2.53; O 0.86 -0.35 -3.24; Si -3.01 -1.34 0.79; Si -3.15 0.95 -0.97; O -2.25 2.08 -1.72; O -2.32 -1.54 2.24; Si -1.48 -3.01 -1.26; Si 3.43 -0.73 -0.77"}}}, "+2": {"mean_from_its_crystal_eV": {"r²SCAN": 1.25, "r²SCAN+rVV10": 1.09, "PBEsol": 2.42}, "mean_from_the_free_atom_eV": {"r²SCAN": -3.4, "r²SCAN+rVV10": -3.82, "PBEsol": -3.55, "HSE06": -3.62, "DD-PBE0": -4.37}, "r²SCAN_lowest_sites": {"cell 1": {"from_its_crystal_eV": 1.37, "charge_correction_in_that_eV": 1.51, "film's_bonds_changed": "none", "neighbours_Å": "O 2.09, O 2.23, O 2.25, O 2.26, O 2.44, O 2.49, O 2.74", "guest's_Bader_charge_e": 1.58, "cell's_moment_μB": 3.0, "guest's_Hirshfeld_moment_μB": 2.73, "highest_filled_level": {"over_the_film's_valence_edge_eV": 0.6, "share_on_the_guest": 0.87}, "lowest_empty_level": {"over_the_film's_valence_edge_eV": 3.19, "share_on_the_guest": 0.85}, "atoms_within_3.6_Å_of_the_guest_xyz": "O -0.98 -0.29 -1.82; O 1.53 0.97 1.31; O -1.93 0.43 1.07; O -0.35 -2.23 0.08; O 2.33 -0.57 -0.45; O -0.82 2.35 0.03; O 0.99 1.34 -2.17; Si 2.74 -0.17 1.10; Si -1.65 2.04 1.41; Si -0.08 0.49 -3.03; O -0.53 1.98 2.59; Si -2.62 -0.70 -1.97; Si -1.09 -2.84 1.48; O 1.36 -2.47 -1.90; Si 0.03 -3.15 -1.30; Si 1.10 2.08 2.52; O 2.48 -1.42 2.07; Si -3.06 -0.59 1.79"}, "cell 2": {"from_its_crystal_eV": 1.12, "charge_correction_in_that_eV": 1.41, "film's_bonds_changed": {"broken": {"Si–O": 1}, "made": {"Si–O": 1}}, "neighbours_Å": "O 1.99, O 2.15, O 2.19, O 2.23, O 2.26, O 2.33", "guest's_Bader_charge_e": 1.54, "cell's_moment_μB": 3.0, "guest's_Hirshfeld_moment_μB": 2.67, "highest_filled_level": {"over_the_film's_valence_edge_eV": 1.66, "share_on_the_guest": 0.83}, "lowest_empty_level": {"over_the_film's_valence_edge_eV": 4.37, "share_on_the_guest": 0.81}, "atoms_within_3.6_Å_of_the_guest_xyz": "O 1.33 -0.40 1.42; O 0.77 -1.56 -1.26; O 1.86 0.64 -0.97; O -1.76 0.73 -1.17; O -1.80 -1.31 0.39; O -0.80 2.06 0.73; Si 2.16 -0.81 -1.69; Si -2.81 -0.46 -0.65; Si -1.73 2.30 -0.62; Si 1.02 0.08 2.87; Si 2.83 1.74 -0.21; O 0.25 1.50 2.97; Si -1.74 -2.97 0.42; O 1.92 2.98 0.21; Si -0.48 2.73 2.23; Si 0.36 -3.07 -1.80"}}}, "+3": {"mean_from_its_crystal_eV": {"r²SCAN": 4.06, "r²SCAN+rVV10": 3.84, "PBEsol": 4.64}, "mean_from_the_free_atom_eV": {"r²SCAN": -0.59, "r²SCAN+rVV10": -1.08, "PBEsol": -1.34, "HSE06": -0.92, "DD-PBE0": -1.63}, "r²SCAN_lowest_sites": {"cell 1": {"from_its_crystal_eV": 4.73, "charge_correction_in_that_eV": 3.47, "film's_bonds_changed": "none", "neighbours_Å": "O 2.00, O 2.10, O 2.11, O 2.14, O 2.15, O 2.15, O 2.31", "guest's_Bader_charge_e": 1.96, "cell's_moment_μB": 2.0, "guest's_Hirshfeld_moment_μB": 1.84, "lowest_empty_level": {"over_the_film's_valence_edge_eV": -0.04, "share_on_the_guest": 0.77}, "atoms_within_3.6_Å_of_the_guest_xyz": "O -0.44 1.24 1.51; O -0.27 -1.11 -1.76; O -2.03 0.36 -0.46; O 1.62 -1.40 0.06; O 0.40 1.33 -1.64; O 1.81 0.87 0.76; O -0.33 -1.77 1.44; Si 0.17 0.13 -2.78; Si 1.10 1.43 2.16; Si 2.85 -0.28 0.15; Si 0.80 -2.72 0.67; O -2.07 -2.26 -0.37; Si -0.96 -2.66 -1.46; Si -3.03 -1.02 -0.73; Si -1.86 1.18 2.46; Si -2.75 1.90 -0.15; O 1.21 0.29 3.26; O -1.95 -0.35 2.88; O 0.16 -3.44 -0.63; O 3.28 0.12 -1.32; Si -1.54 -1.90 2.63"}, "cell 2": {"from_its_crystal_eV": 3.4, "charge_correction_in_that_eV": 3.23, "film's_bonds_changed": {"broken": {"Si–O": 1}, "made": {"Si–O": 1}}, "neighbours_Å": "O 1.81, O 1.99, O 2.10, O 2.11, O 2.18, O 2.38", "guest's_Bader_charge_e": 1.96, "cell's_moment_μB": 2.0, "guest's_Hirshfeld_moment_μB": 1.83, "highest_filled_level": {"over_the_film's_valence_edge_eV": -1.02, "share_on_the_guest": 0.7}, "lowest_empty_level": {"over_the_film's_valence_edge_eV": 0.22, "share_on_the_guest": 0.76}, "atoms_within_3.6_Å_of_the_guest_xyz": "O 1.00 -0.21 1.49; O 0.71 -1.43 -1.19; O -1.66 0.77 -1.02; O 1.77 0.71 -0.88; O -1.75 -1.23 0.45; O -0.77 2.10 0.82; Si 2.15 -0.72 -1.66; Si -2.80 -0.40 -0.55; Si -1.70 2.39 -0.51; Si 0.93 0.23 3.03; Si 2.78 1.83 -0.14; Si -1.74 -2.92 0.52; Si 0.33 -3.00 -1.73; O -0.72 -3.41 -0.61; O 0.23 1.66 3.12"}}}}, "run_times": ["the guest's starting places, by geometry alone, 2 runs: 12 to 15 s each on 4 vCPUs (AMD EPYC 9755).", "relaxations with a learned potential, and not DFT, 16 runs (121 atoms): 5 to 19 s each on one shared H100.", "relaxations at each charge, in r²SCAN at the searches' cutoff, in our DFT code, 2 runs (121 atoms): 176 to 217 s each on one H100.", "single points in r²SCAN, then r²SCAN+rVV10, then PBEsol, with the search for lower states, in our DFT code, 10 runs (120 to 121 atoms): 51 to 431 s each on 8 vCPUs (AMD EPYC, AMD EPYC 9755).", "single points in HSE06, then DD-PBE0, with the search for lower states, in our DFT code, 2 runs (120 atoms): 13 to 21 s each on one H200.", "single points in HSE06, then DD-PBE0, with the search for lower states, in our DFT code, 8 runs (121 atoms): 28 to 56 s each on one H100.", "relaxations of the film with the guest taken out, in r²SCAN at the searches' cutoff, in our DFT code, 2 runs (120 atoms): 211 to 504 s each on 4 vCPUs (AMD EPYC 9755).", "relaxations at each charge, in r²SCAN at the searches' cutoff, in our DFT code (121 atoms): 1,138 s on 4 vCPUs (AMD EPYC 9755).", "the free atom in r²SCAN, in our DFT code (1 atoms): 92 s on 8 vCPUs (AMD EPYC).", "the free atom in r²SCAN+rVV10, in our DFT code (1 atoms): 97 s on 8 vCPUs (AMD EPYC).", "the free atom in PBEsol, in our DFT code (1 atoms): 85 s on 8 vCPUs (AMD EPYC).", "the free atom in HSE06, in our DFT code (1 atoms): 114 s on 8 vCPUs (AMD EPYC).", "the free atom in DD-PBE0, in our DFT code (1 atoms): 551 s on 8 vCPUs (AMD EPYC 9755).", "the guest's own crystal, relaxed in r²SCAN, in our DFT code (1 atoms): 15 s on 8 vCPUs (AMD EPYC).", "the guest's own crystal, relaxed in r²SCAN+rVV10, in our DFT code (1 atoms): 14 s on 8 vCPUs (AMD EPYC).", "the guest's own crystal, relaxed in PBEsol, in our DFT code (1 atoms): 9 s on 8 vCPUs (AMD EPYC)."]}